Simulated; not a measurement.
{"formula": "SrCeNi2Ge4", "space_group": "Amm2", "property": "electric field gradients and quadrupole couplings", "method": {"name": "r²SCAN", "program": "our DFT code", "known_error": "In our tests on 74 crystals, none a known magnet or with a U, 83 quadrupole couplings lay typically 10% from the measured ones, but small ones can be far off, and in four salts with nearly degenerate d orbitals Fe's Mössbauer splittings were mostly 1.6 to 3 times too large."}, "notes": ["The gradients are for atoms at rest. Vzz is the tensor's principal value of largest size. A coupling is the size of eQVzz/h, for the isotope's tabulated quadrupole moment Q (Stone, IAEA, INDC(NDS)-0833, 2021). A site's number counts its element's sites in the structure's order.", "Spin–orbit coupling is left out, which can move the gradients at and beside Ce. In our tests it moved some heavy elements' by next to nothing, and Bi's in Bi₂Se₃ by over half.", "The gradients are those of the magnetic state, whose order, uneven filling of the orbitals or slight distortion can give a site a gradient or an asymmetry that the structure's symmetry forbids. Where it makes a site's atoms differ, the largest is given. An NQR line leaves out the hyperfine field of that order, which would split it.", "The remaining notes are on the crystal's structure and ground state.", "r²SCAN leaves the 4f electron of trivalent Ce at the Fermi level, which can make an insulator a metal. A partly filled 4f shell has several states in r²SCAN, and a calculation can end in one that is up to 0.1 eV per atom above the lowest.", "r²SCAN can give a metal moments that are too large, or that the real one lacks, and can choose the wrong order."], "caution": "Some of these results are doubtful; see the notes after them.", "values": {"sites": {"Sr": {"Vzz_1e21_V_per_m2": 1.77, "asymmetry": 0.86, "isotope": "87Sr", "quadrupole_coupling_size_MHz": 13.0, "highest_NQR_line_MHz": 2.04}, "Ce": {"Vzz_1e21_V_per_m2": null}, "Ni1": {"Vzz_1e21_V_per_m2": 2.54, "asymmetry": 0.79, "isotope": "61Ni", "quadrupole_coupling_size_MHz": 9.97, "highest_NQR_line_MHz": 5.47}, "Ni2": {"Vzz_1e21_V_per_m2": -2.46, "asymmetry": 0.79, "isotope": "61Ni", "quadrupole_coupling_size_MHz": 9.65, "highest_NQR_line_MHz": 5.3}, "Ge1": {"Vzz_1e21_V_per_m2": -10.3, "asymmetry": 0.59, "Vzz_axis": "along c", "isotope": "73Ge", "quadrupole_coupling_size_MHz": 48.9, "highest_NQR_line_MHz": 7.92}, "Ge2": {"Vzz_1e21_V_per_m2": 7.66, "asymmetry": 0.18, "Vzz_axis": "along a", "isotope": "73Ge", "quadrupole_coupling_size_MHz": 36.3, "highest_NQR_line_MHz": 6.03}, "Ge3": {"Vzz_1e21_V_per_m2": 8.06, "asymmetry": 0.41, "Vzz_axis": "along a", "isotope": "73Ge", "quadrupole_coupling_size_MHz": 38.2, "highest_NQR_line_MHz": 6.28}, "Ge4": {"Vzz_1e21_V_per_m2": -9.92, "asymmetry": 0.25, "Vzz_axis": "along c", "isotope": "73Ge", "quadrupole_coupling_size_MHz": 47.0, "highest_NQR_line_MHz": 7.79}}}, "structure": {"cell": {"a": 4.192, "b": 4.31, "c": 16.966}, "sites": [["Sr", "2a", 0, 0, 0], ["Ce", "2b", 0.5, 0, 0.2181], ["Ni", "2a", 0, 0, 0.787], ["Ni", "2b", 0.5, 0, 0.4229], ["Ge", "2a", 0, 0, 0.3559], ["Ge", "2a", 0, 0, 0.6509], ["Ge", "2b", 0.5, 0, 0.565], ["Ge", "2b", 0.5, 0, 0.8555]], "relaxed_in": "r²SCAN", "starting_structure": "a calculated one from the Open Quantum Materials Database"}, "ground_state": {"method": "r²SCAN", "program": "our DFT code", "energy_above_hull_meV_per_atom": 1, "magnetic_order": "antiferromagnetic"}, "notes_on_the_results": {"notes": ["In 10²¹ V/m², Vzz comes out as −5.22 (asymmetry 0.29) at Ce. That isn't given as a value, since the f shell may be partly filled, and this calculation can't be relied on for which of its orbitals are filled.", "By Löwdin's projections, Ge1's p orbital along the axis of Vzz holds 1.12 electrons, and the two across it 0.90 each on average; Ge3's p orbital along the axis of Vzz holds 0.84 electrons, and the two across it 1.03 each on average; Ge4's p orbital along the axis of Vzz holds 1.12 electrons, and the two across it 0.91 each on average. These counts move charge from anions to cations, so they compare only between sites with like neighbours, and to about 0.03 electron. In our tests such counts followed large changes of a gradient, but not always those of about 10%.", "The gradient at Ni1 and Ni2 is less sure than the known error says. In our repeats of gradients over 0.3 × 10²¹ V/m² that passed our other checks, our DFT code's and VASP's sizes differed by over a quarter at 17 of 48 sites of Ni and 12 of 44 of Ir, against 4% of all others.", "At Sr, Ni1 and Ni2, a coarser mesh of k-points may change the gradient by up to a quarter, or by 0.04 × 10²¹ V/m² where it is small.", "Where the asymmetry is near 1, Vzz's sign and axis say little."]}, "run_times": {"this_property": ["Our DFT code, r²SCAN single point with electric field gradients, 2 runs (16 atoms, spin-polarised): 2.1 min (288 k-points) and 5.4 min (640 k-points) on 16 vCPUs (AMD EPYC).", "Our DFT code, r²SCAN single point (16 atoms, 288 k-points, spin-polarised): 15 min on 16 vCPUs (Intel Xeon).", "Together these used 6.0 vCPU-hours."]}}